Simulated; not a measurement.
{"step": "Ti(N(CH3)2)4* → Ti(CH3NCH2)(N(CH3)2)3* + H*", "covered_by": "Cl*, 16 in the cell, or 8.8 a nm²", "face": "C54-TiSi₂(111)", "about": "Part of a network of reactions for the thermal atomic layer deposition of TiSi2 on itself. The slab was cut from the crystal at rev-vdW-DF2's lattice (a = 4.805, b = 8.267, c = 8.541 Å), and is 6.9 Å thick, with its lowest 42% of atoms held and Si outermost. In rev-vdW-DF2 it had the lowest surface energy of 26 endings of 9 low-index faces that aren't polar, each in its smallest cell, at chemical potentials midway between those of the film's equilibria with its two neighbouring solids. In rev-vdW-DF2's tests of this slab with Cl, CO and an adatom, a finer k-mesh than the energies' moved an energy of adsorption by up to 0.01 eV (1.1%), a wider cell (where the site was the same) by 0.006 eV (0.5%), and more held layers by 0.04 eV (3.5%), where the percentages are of those energies' mean size. The film is taken to be this form of the crystal, though it may grow in another, or be amorphous.", "method": "Plane-wave PAW DFT in our DFT code. rev-vdW-DF2 made the structures and vibrations, from starts that learned potentials proposed, and r²SCAN+rVV10, optB88-vdW and RPBE are single points on those structures. optB88-vdW is close kin to rev-vdW-DF2, so their agreement shows little. RPBE has no dispersion, so it binds large fragments too weakly, to the slab and to each other. A star marks what is adsorbed. Energies are electronic, with no zero-point energy unless they say so. PET-MAD ran with D3 dispersion. The slab is Ti32Si64, with its lowest 40 atoms held, in a cell of 1.82 nm² by 30 Å, with a dipole correction. Its k-mesh is 2×2 shifted for structures and 2×2 shifted for energies, which are extrapolated from a Gaussian smearing of 0.2 eV. Each energy had a search for lower electronic states. rev-vdW-DF2's also tested for a magnet, and the other methods have spin only where it found one. In a bond or a structure the slab's atoms are marked (s) and the layer's (l), and z is from the slab's highest atom under the layer alone. Atoms count as bonded within 1.22 times the sum of their covalent radii plus 0.1 Å, and hollows of different stacking aren't told apart. Wavenumbers are with the slab held still, so by the reduced mass the stretch of a bond to one of its atoms is too low, by up to about half where that atom is much the lighter. The layer is held still too, so the stretch of a heavy atom's bond to one of its light atoms can be several times too low. The layer's copies are spectators, and whatever the equation names is added to them. Every structure has that same count, which stay whole on the slab but are arranged anew, and its energy is taken against the layer alone, as its own search arranged it, which needn't be the lowest way. What is added can squeeze the spectators into the rest of a small cell, which can cost more than on a wide face at this coverage. Only a metal atom that is added, bare or in a complex, may bond to spectators, and not if one of its ligands is their like. Any other bond to one counts as another species, and so as another step. Whether such a layer would form, or last at a process's temperature, isn't tested here. Each reactant and product is at its lowest found, in a cell of its own with the whole layer. But Ti(N(CH3)2)4* was sought by landing the free molecule, so a lower form may lie behind a barrier. A path may pass through such a form, and the values still count from the given one.", "the_layer_alone_in_rev-vdW-DF2": {"copies_by_their_bonds": {"Cl to 1 Si": 6, "Cl to 1 Si and 1 Ti": 6, "Cl to 2 Ti": 2, "Cl to 1 Si and 2 Ti": 2}, "it_rebuilds_the_face": "It moves atoms of the slab by up to about 1.2 Å."}, "search": "The learned potential PET-MAD began 18 scans and 40 guesses with the bonds half made, tried tops in 80 further arrangements of the spectators, and refined the lowest. A further search put DFT's top on the clean face among the spectators. DFT tried only the lowest few paths, and a lower one may exist. Moves between sites, of the spectators too, are taken to be faster than the step.", "known_errors": ["Against 15 barriers of small molecules on Ru, Rh, Ir and NiAl, derived from measurements (three are those of functionals that match molecular beams, one of them RPBE), the mean absolute error was 0.41 eV (46% of the mean size) in rev-vdW-DF2, 0.50 (55%) in r²SCAN+rVV10, 0.35 (39%) in optB88-vdW and 0.16 (18%) in RPBE. On average rev-vdW-DF2 put the 7 from the gas 0.56 eV (77%) too low, the 5 splittings on the surface 0.29 eV (31%) too low and the 3 recombinations 0.28 eV (22%) too high. In rev-vdW-DF2, 29 differences between them of over 0.2 eV (0.87 on average) were 58% off, and 86% had the right sign. So rev-vdW-DF2 missed our pass mark (0.2 eV and 25%, with differences under 50% off and 85% right in sign). RPBE met it. Trends between faces are barely tested. No measured case had a halogen, a precursor or a large ligand, or was on Mo or a silicide.", "In all 26 whole reactions that were checked against tabulated enthalpies (of metal halides, carbonyls and RuO₄), all four methods put the way from the gaseous precursor to the film too far uphill, by a mean 1.6 to 1.9 eV a molecule (47% to 57% of the mean size). Their spread doesn't show this error, and how it's shared among the steps is unknown.", "That check is of clean faces. Among spectators only two values were checked, water's binding among O on Ru and CO's barrier to burning among O on Rh (with 0.44 of a layer, against the measured 0.5), and the mean absolute error was 0.18 eV (20% of the mean size) in rev-vdW-DF2, 0.33 (37%) in r²SCAN+rVV10, 0.18 (21%) in optB88-vdW and 0.27 (30%) in RPBE. These are too few for a pass.", "A lower arrangement may exist. A fragment that is no step's reactant has seldom had such a start.", "Of 161 random states and tops on covered faces, a search twice as long from another seed found one lower by over 0.1 eV for 29 (18%), by 1.12 eV at most, and only a higher one for 25. It found one for 1 of the 2 that had none.", "In 14 random cases with no spin in the narrower cells, VASP's r²SCAN+rVV10 gave the saddles' heights over their two ends within 0.008 eV of this program's on average (1.0% of their mean size), and 0.04 eV at worst."], "outcome": "The top is a saddle that was converged on DFT's forces, with a negative curvature along its mode. DFT relaxations from its two sides gave the structures before and after it. Those could stop at 0.05 eV/Å, so either may be a shelf and no true minimum.", "top_above_the_reactants_eV": {"covered": {"rev-vdW-DF2": 1.6, "r²SCAN+rVV10": 1.29, "optB88-vdW": 1.55, "RPBE": 3.27, "range": "1.98 eV, 103% of their mean size (0.31 eV without RPBE)"}, "clean": {"rev-vdW-DF2": 1.24, "r²SCAN+rVV10": 1.32, "optB88-vdW": 1.25, "RPBE": 1.37}}, "top_above_the_free_molecule_eV": {"covered": {"rev-vdW-DF2": 0.84, "r²SCAN+rVV10": 0.58, "optB88-vdW": 0.46, "RPBE": 3.53, "range": "3.07 eV, 227% of their mean size (0.38 eV without RPBE)", "signs": "agree"}, "clean": {"rev-vdW-DF2": -0.62, "r²SCAN+rVV10": -0.71, "optB88-vdW": -0.73, "RPBE": 1.74}}, "rise_of_the_top_from_the_clean_face_eV": {"rev-vdW-DF2": 1.46, "r²SCAN+rVV10": 1.29, "optB88-vdW": 1.19, "RPBE": 1.78, "range": "0.59 eV, 41% of their mean size (0.27 eV without RPBE)", "signs": "agree"}, "rates": {"about": "By transition-state theory, at kT/h over the highest in free energy of the top and the two sides, with no tunnelling, diffusion or count of equivalent paths. Where two fragments meet, a constant is per site, and is to be multiplied by both coverages. The adsorbate's atoms vibrate harmonically on a rigid slab, with imaginary modes and those under 50 cm⁻¹ raised to that, which understates the entropy of what is loosely bound. They leave out the layer's own vibrations and the entropy of its arrangements. The products apart have no energy here, so no rise to them is counted.", "°C": [200, 300, 400], "forward": {"rev-vdW-DF2_zero_point_change_to_the_top_eV": -0.02, "rev-vdW-DF2_prefactor_over_the_top_at_300_°C_per_s": "1.9e+09", "log10_rate_constant_per_s": {"rev-vdW-DF2": [-7.4, -4.6, -2.6], "r²SCAN+rVV10": [-4.2, -1.9, -0.3], "optB88-vdW": [-6.9, -4.1, -2.2], "RPBE": [-25.2, -19.3, -15.1], "range": [21.0, 17.4, 14.8], "range_without_RPBE": [3.2, 2.7, 2.3]}}, "from_the_gas": {"about": "Of an ideal gas that is trapped at every collision, and then either leaves or takes this step, on 15 sites a nm². It assumes a free way to where the path begins, which may be a ready hole in the layer, so the real chance may be orders of magnitude lower.", "collisions_per_site_and_s_at_10_Pa": [5400.0, 4900.0, 4500.0], "log10_chance_per_collision_if_the_way_in_is_free": {"rev-vdW-DF2": [-18.5, -16.9, -15.7], "r²SCAN+rVV10": [-15.8, -14.6, -13.8], "optB88-vdW": [-14.5, -13.5, -12.9], "RPBE": [-47.2, -40.5, -35.8], "range": [32.7, 27.0, 22.9], "range_without_RPBE": [4.0, 3.4, 2.8]}}}, "in_rev-vdW-DF2": {"apart": {"Ti(N(CH3)2)4*": "it lies clear of the slab"}, "along_the_path": {"before": {"eV_against_the_top_on_the_structures_mesh": -0.82, "parting_C7–H9_Å": 1.1, "bonded": "N to 1 Si; Ti to a spectator's Cl (×2)"}, "top": {"eV_against_the_top_on_the_structures_mesh": 0.0, "parting_C7–H9_Å": 1.67, "bonded": "N to 1 Si; C to 1 Si and 1 Ti; H to 1 Si and 1 Ti; Ti to a spectator's Cl (×2)"}, "after": {"eV_against_the_top_on_the_structures_mesh": -0.35, "parting_C7–H9_Å": 2.46, "bonded": "N to 1 Si; C to 1 Si and 1 Ti; H to 1 Si and 1 Ti; Ti to a spectator's Cl (×2)"}}, "at_the_top": {"bonds_to_the_slab_Å": {"N6–Si(s)": [1.82], "C7–Si(s)": [2.4], "C7–Ti(s)": [2.55], "H9–Si(s)": [1.7], "H9–Ti(s)": [1.78]}, "own_bonds_Å": {"Ti1–N6": 2.48, "C2–N6": 1.48, "N6–C7": 1.47, "Ti1–N15": 1.93, "C11–N15": 1.45, "N15–C16": 1.46, "Ti1–N24": 1.93, "C20–N24": 1.46, "N24–C25": 1.46, "Ti1–N33": 1.95, "C29–N33": 1.46, "N33–C34": 1.45}, "bader_charge_e": -0.46, "bader_charges_e": {"Ti1": 1.97, "C2": 0.28, "N6": -1.37, "C7": 0.01, "C11": 0.34, "N15": -1.08, "C16": 0.33, "C20": 0.33, "N24": -1.08, "C25": 0.32, "C29": 0.33, "N33": -1.06, "C34": 0.34}, "work_function_eV": {"the_layer_alone": 5.46, "with_it": 4.6}, "wavenumbers_cm-1": "604i 45 49 56 75 98 108 111 115 127 148 151 171 172 188 198 202 203 216 218 232 247 253 264 275 300 310 324 332 345 355 366 378 386 454 524 541 550 557 750 796 920 922 928 943 1005 1028 1029 1032 1040 1049 1052 1086 1095 1096 1099 1111 1115 1119 1129 1158 1212 1218 1221 1252 1377 1380 1381 1388 1399 1404 1405 1407 1414 1420 1424 1426 1429 1431 1433 1435 1440 1442 1446 1452 1455 1457 1689 2850 2862 2870 2870 2878 2881 2892 2900 2906 2915 2916 2925 2937 2944 2975 3024 3029 3032 3039 3056 3069 3070 3087", "to_the_nearest_spectators_Å": ["Ti1–Cl(l) 2.67", "Ti1–Cl(l) 2.68", "H3–Cl(l) 2.59", "H4–Cl(l) 2.60", "H9–Cl(l) 2.67"], "structure_Å": "Ti1 0.00 0.00 3.33; C2 2.55 -1.32 2.06; H3 1.96 -2.22 2.21; H4 3.39 -1.53 1.37; H5 3.00 -1.00 3.02; N6 1.71 -0.22 1.54; C7 2.57 0.90 1.15; H8 3.35 1.05 1.91; H9 4.02 0.99 0.31; H10 2.01 1.82 1.00; C11 1.91 2.38 3.92; H12 2.97 2.27 4.24; H13 1.52 3.29 4.41; H14 1.89 2.54 2.84; N15 1.12 1.22 4.31; C16 0.96 1.20 5.76; H17 0.50 2.14 6.11; H18 1.94 1.10 6.26; H19 0.32 0.36 6.08; C20 1.47 -1.91 5.11; H21 2.16 -1.06 5.12; H22 1.16 -2.13 6.15; H23 2.02 -2.80 4.74; N24 0.31 -1.66 4.26; C25 -0.58 -2.81 4.31; H26 -1.00 -2.93 5.32; H27 -1.41 -2.71 3.60; H28 -0.04 -3.73 4.05; C29 -1.93 2.00 4.40; H30 -2.07 2.18 5.49; H31 -1.11 2.64 4.04; H32 -2.86 2.32 3.89; N33 -1.66 0.59 4.15; C34 -2.68 -0.23 4.77; H35 -3.69 0.12 4.48; H36 -2.62 -0.17 5.87; H37 -2.60 -1.28 4.47; Si(s) 1.11 -0.49 -0.16; Ti(s) 3.33 0.50 -1.26; Si(s) 5.64 0.67 -0.06; Cl(l) -0.57 1.82 1.45; Cl(l) -0.84 -1.58 1.34; Cl(l) 1.41 -4.75 2.04; Cl(l) 4.51 -3.84 1.04; Cl(l) 5.94 0.20 1.97"}}, "notes": ["Ti(N(CH3)2)4* is bound differently on the clean face (Ti to 2 Si and 1 Ti; N to 1 Si (×2)), so the two faces' values are of unlike states.", "The two faces' tops are bound in unlike ways, so their difference includes a change of path.", "In RPBE the reactant lies above the free molecule at this structure, so barriers and rates from that state mean little there."], "doubts": ["Some of these results are doubtful; see the notes after them."], "notes_on_the_results": {"doubts": ["Ti(N(CH3)2)4*, with the layer, moves an atom of the slab by about 1.21 Å, so it doesn't simply lie on the face as that was cut.", "In rev-vdW-DF2 2 of 5 starts of Ti(N(CH3)2)4* didn't stay as they were. The lowest of those became Ti(N(CH3)2)3* + N(CH3)2*, 0.67 eV below the given state, which may be short-lived.", "The top, with the layer, moves an atom of the slab by about 1.73 Å, so it doesn't simply lie on the face as that was cut."]}, "run_times": ["a search for a fragment's layers with the learned potential PET-MAD (128 atoms): 3,250 s on 16 vCPUs (AMD EPYC).", "anneals by molecular dynamics, and relaxations with a learned potential, and not DFT (112 atoms): 88 s on one shared H100.", "relaxations with a learned potential, and not DFT (112 atoms): 1 s on one shared H100.", "rev-vdW-DF2 relaxation of a slab in our DFT code, 5 runs (112 atoms): 82 to 225 s each on 16 vCPUs (AMD EPYC, Intel Xeon).", "rev-vdW-DF2 single point on a slab in our DFT code, with a search for lower electronic states, 4 runs (112 to 149 atoms): 50 to 469 s each on 16 vCPUs (AMD EPYC, Intel Xeon).", "a search for a fragment's poses with the learned potential PET-MAD (133 atoms): 2,240 s on 16 vCPUs (AMD EPYC).", "a search for a step's saddles with the learned potential PET-MAD, 3 runs (133 to 149 atoms): 2,060 to 3,963 s each on 16 vCPUs (AMD EPYC).", "a search for a fragment's poses among spectators with the learned potential PET-MAD (149 atoms): 1,086 s on 16 vCPUs (AMD EPYC).", "rev-vdW-DF2 search for a saddle and its ends in our DFT code, with the learned potential PET-MAD choosing the steps, 3 runs (149 atoms): 1,884 to 5,860 s each on 16 vCPUs (Intel Xeon).", "r²SCAN+rVV10 single point on a slab in our DFT code, with a search for lower electronic states, 2 runs (112 to 149 atoms): 229 to 278 s each on 16 vCPUs (AMD EPYC, Intel Xeon).", "optB88-vdW single point on a slab in our DFT code, with a search for lower electronic states, 2 runs (112 to 149 atoms): 35 to 58 s each on 16 vCPUs (AMD EPYC).", "RPBE single point on a slab in our DFT code, with a search for lower electronic states, 2 runs (112 to 149 atoms): 74 to 113 s each on 16 vCPUs (Intel Xeon).", "rev-vdW-DF2 force constants of an adsorbate by finite differences in our DFT code, 7 runs (149 atoms): 919 to 3,256 s each on 16 vCPUs (AMD EPYC, Intel Xeon)."]}